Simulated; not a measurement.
{"formula": "TiGeO4", "space_group": "Cmmm", "property": "point defect", "of": {"defect": "Ti on Ge's site"}, "method": {"name": "r²SCAN supercell at one k-point, searched from several starting structures in PBEsol, corrected for its size, and set against HSE06's band edges", "program": "VASP 6.6.1, with our DFT code for the band edges and the permittivity, and pydefect 0.10.1 for the correction", "known_error": "This sort of defect wasn't checked systematically, but donors' levels deeper than 0.1 eV were 0.4 eV from measured ones on average, and anion vacancies' 0.6 eV, and localised holes were up to 0.8 eV too deep; formation energies were 0.5 eV off for Schottky and Frenkel pairs, nearly all in halides, and a like calculation of neutral oxygen vacancies was 0.8 eV off."}, "notes": ["Charges from +2 to −2 were calculated, in a supercell of 78 atoms whose images lie 9.5 Å apart. There, at one mean-value k-point, away from Γ, VASP relaxed 16 defect structures with PBEsol, and then, with r²SCAN, the best at each charge that the defect held. A relaxation stops, often at its first step in the second functional, once it is predicted to gain under 4 meV more in the first or 8 meV in the second, and that gain is counted. One that runs out of steps may have up to 50 meV left. The size correction (after Kumagai and Oba) uses a static permittivity of 23 to 109 by axis.", "Where Ti has a partly filled d or f shell, its levels are less sure, since r²SCAN misplaces such a shell.", "O₂ is taken as no richer than at 1000 K and 1 bar, and all else is at 0 K.", "The remaining notes are on the crystal's structure and ground state.", "The gap in r²SCAN is typically 20 to 30% too narrow, by our tests."], "caution": "Some of these results are doubtful; see the notes after them.", "values": {"host_band_gap_eV": 2.9, "stable_charges": [1, 0], "transition_levels": [{"charges": "+1/0", "above_valence_band_eV": 0.08, "below_conduction_band_eV": 2.81, "kind": "hole localised at the defect"}], "formation_energy_with_fermi_level_at_valence_band_top_eV": {"+1": 0.21, "0": 0.29}, "formation_energy_with_fermi_level_in_mid_gap_eV": 0.29, "growth_for_these_energies": {"favours_the_defect": "most", "chemical_potentials_from_elements_at_0_K_eV": {"Ti": -4.53, "Ge": 0.0}, "in_equilibrium_with": ["the phases into which the crystal would decompose, in its place", "solid GeO₂ from the Materials Project", "solid TiO₂ from the Materials Project"]}, "unpaired_electrons": {"+1": 1, "0": 0}}, "structure": {"cell": {"a": 6.384, "b": 6.42, "c": 2.894}, "sites": [["Ti", "2a", 0, 0, 0], ["Ge", "2c", 0.5, 0, 0.5], ["O", "4h", 0.2002, 0, 0.5], ["O", "4i", 0, 0.3098, 0]], "relaxed_in": "r²SCAN", "starting_structure": "a calculated one, made by putting other elements into a structure from the Materials Project or the Crystallography Open Database and relaxing it with the learned potential PET-OMat"}, "ground_state": {"method": "r²SCAN", "program": "our DFT code", "energy_above_hull_meV_per_atom": 15, "magnetic_order": "none"}, "notes_on_the_results": {"notes": ["Aligned by the mean electrostatic potential, HSE06's valence-band top lies 0.77 eV below r²SCAN's, and its conduction-band bottom 0.44 eV above r²SCAN's, whose gap is 1.68 eV with the supercell's settings. Unless it is said below, a deep level stays put while those edges move, so its depth changes by that edge's shift.", "At the level (+1/0) the hole is localised on a single O (one with 1 Ge and 2 Ti neighbours). Its energy is taken from the orbital that it empties, in the distorted cell with that orbital filled, since r²SCAN would spread it out, and moves with the valence-band top from r²SCAN to HSE06.", "At a charge of 0, it has 6 O at 1.96 Å, where Ge had 6 O at 1.90 Å. At a charge of +1 the defect has the localised hole. 62% of its orbital is on one O. The O's bond to Ge, of 1.89 Å, lengthens by 0.03 Å, and its 2 bonds to Ti, of 1.95 to 1.98 Å, lengthen by between 0.11 and 0.19 Å.", "These energies put the crystal 15 meV per atom above its competing phases of other formulas, which is within the functional's error, so it is taken as level with them, which narrows the chemical potentials' range or fixes them.", "These further numbers aren't settled. The distortion that traps the hole costs 0.88 eV, so that its light would peak at 1.94 eV.", "With the Fermi level at the valence-band top, the formation energy is 1.34 eV at a charge of +2. By these runs that charge is never stable, and in a larger cell the defect may not keep it.", "The level (+1/0) lies so near the valence-band top that the charge +1 may not be stable. An electron that might trap itself beside it wasn't sought. Only the nearest neighbours are listed, so longer bonds may be left out. In such a compound of Ti, HSE06's gap may be too wide as well as too narrow, and the levels' depths err with it. The edges' error also passes into the formation energies of charged states, and of those with a shallow or localised carrier."]}, "run_times": {"this_property": ["Our DFT code, r²SCAN single point (6 atoms, 144 k-points): 5 s on 4 vCPUs (Intel Xeon 6975P-C).", "Our DFT code, HSE06 single point with band energies (6 atoms, 200 k-points, bands at 1 k-point): 20 s on 16 vCPUs (Intel Xeon).", "Our DFT code, r²SCAN single point with band energies (6 atoms, 432 k-points, bands at 4 k-points): 5 s on 4 vCPUs (AMD EPYC 9R45).", "Our DFT code, r²SCAN DFPT Γ-point phonons, permittivity and Born charges with their ground state (6 atoms, 252 k-points, further k-points of its own for the field's response): 43 s on 4 vCPUs (Intel Xeon 6975P-C).", "Our DFT code, r²SCAN DFPT Γ-point phonons with their ground state (6 atoms, 1,000 k-points): 91 s on 4 vCPUs (Intel Xeon Platinum 8488C).", "pydefect, finite-size charge corrections, 17 runs: 2 to 5 s each on 4 vCPUs (AMD EPYC), summing to 49 s.", "Its runs, timed or not, include those on the perfect crystal, and any on an element, but not those behind its hull of competing phases."]}}